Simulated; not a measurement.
{"formula": "NaIn2PaBr8", "space_group": "P2/m", "property": "relaxed structure and formation energy", "method": {"name": "r²SCAN+rVV10", "program": "dft", "known_error": "On compounds of Pa to Cm in our tests, with or without rVV10, it missed over 50 measured formation enthalpies by 0.07 to 0.08 eV per atom and 147 volumes by 2.2% on average. Its competing phases and elements may have used any of our builds. Put on one zero, their energies agreed within 0.13 meV per atom in nine of ten, but about one magnetic run in fifty ended in another state."}, "notes": ["A learned potential took the relaxation's first steps, and DFT finished it. No distortion of lower symmetry was looked for, except any that an order of spins or orbitals brings, so the crystal may be unstable against one.", "The values with spin–orbit coupling rest on a further run, with no atom moved. All the others leave it out. With Pa to Cm we haven't tested the coupling's effect on the formation energy against measurement, and it can differ much between functionals and between programs.", "The hull is built from a list of measured and predicted phases of these elements, in the same method. Most of those were relaxed by a learned potential and then loosely by DFT, which in a few left the potential's cell as it was.", "In our tests the cohesive energies of Th to Cm missed by up to 1 eV per atom.", "A label such as Br1 counts that element's sites, in the structure's order.", "Our list of phases has no other structure of this formula, so none was compared.", "Few compounds of Pa have been made, so a missing competing phase is likelier than usual.", "Protactinium has no stable isotope, so this crystal is radioactive.", "Where empty 5f levels set the gap, that in r²SCAN+rVV10 can be far narrower than a hybrid functional's, and we haven't tested it against measurement.", "With spin–orbit coupling a gap in r²SCAN+rVV10 is usually too narrow, so it needn't be nearer the real one than the gap without."], "caution": "Some of these results are doubtful; see the notes after them.", "values": {"formation_energy_eV_per_atom": -1.283, "energy_above_hull_meV_per_atom": 83, "cohesive_energy_eV_per_atom": 3.38, "band_gap_eV": 0.47, "gap_is_direct": true, "least_direct_gap_eV": 0.47, "density_g_per_cm3": 4.31, "volume_Å3_per_atom": 36.07, "magnetic_order": "none", "formation_energy_with_spin_orbit_eV_per_atom": -1.287, "band_gap_with_spin_orbit_eV": 0.34, "least_direct_gap_with_spin_orbit_eV": 0.34, "dimensions_of_bonding": 3, "is_polar": false, "nearest_neighbours_Å": {"Pa–Br": 2.68, "In–Br": 2.93, "Na–Br": 2.99}, "neighbours": {"Na": "6 Br (2 at 2.99 and 4 at 3.01 Å) [NaBr₆ octahedron, angles 80 to 100°]", "In": "6 Br (2 at 2.93, 2 at 3.33 and 2 at 3.36 Å, the nearest two 91° apart)", "Pa": "6 Br (2 at 2.68 and 4 at 2.74 Å) [PaBr₆ octahedron]", "Br1": "2 In at 2.93 Å and 1 Na at 2.99 Å", "Br2": "1 Pa at 2.68 Å and 2 In at 3.36 Å", "Br3": "1 Pa at 2.74 Å, 1 Na at 3.01 Å and 1 In at 3.33 Å"}, "lowest_mixture_of_other_formulas": [{"formula": "In2PaBr6", "space_group": "P2_1/c", "share_of_atoms": 0.562, "formation_energy_eV_per_atom": -1.282, "structure_is_from": "Alexandria"}, {"formula": "Na2PaBr6", "space_group": "P-31c", "share_of_atoms": 0.188, "formation_energy_eV_per_atom": -1.747, "structure_is_by_analogy": true}, {"formula": "InBr3", "space_group": "C2/m", "share_of_atoms": 0.167, "formation_energy_eV_per_atom": -1.007, "structure_is_from": "the Materials Project"}, {"formula": "NaBr", "space_group": "Fm-3m", "share_of_atoms": 0.083, "formation_energy_eV_per_atom": -1.8, "structure_is_from": "the Materials Project"}], "energy_above_that_mixture_meV_per_atom": 83}, "structure": {"cell": {"a": 6.828, "b": 8.527, "c": 7.433, "beta": 90.65}, "sites": [["Na", "1a", 0, 0, 0], ["In", "2l", 0.5, 0.2409, 0.5], ["Pa", "1b", 0, 0.5, 0], ["Br", "2m", 0.2547, 0, 0.3294], ["Br", "2n", 0.1823, 0.5, 0.3207], ["Br", "4o", 0.2478, 0.2711, 0.8793]], "relaxed_in": "r²SCAN+rVV10", "before_relaxation": {"source": "a calculated one from the Alexandria database", "space_group": "P2/m", "cell": {"a": 7.255, "b": 9.179, "c": 7.394, "beta": 93.88}, "sites": [["Na", "1a", 0, 0, 0], ["In", "2l", 0.5, 0.2308, 0.5], ["Pa", "1b", 0, 0.5, 0], ["Br", "2m", 0.2607, 0, 0.3226], ["Br", "2n", 0.1952, 0.5, 0.3245], ["Br", "4o", 0.2245, 0.2859, 0.8778]]}}, "notes_on_the_results": {"notes": ["With a gap as narrow as this crystal's, r²SCAN+rVV10 can put the wrong valley lowest, as it does in Ge.", "Through its 6 Br, Na shares edges with 2 Pa, and corners with 8 In. Through its 6 Br, In shares edges with 2 In, and corners with 4 Na and 4 Pa. Through its 6 Br, Pa shares edges with 2 Na, and corners with 8 In.", "The formation energy is relative to bcc Na, fcc In, tetragonal Pa and solid Br₂.", "No moments survive from a start with parallel spins.", "The band gap is direct, at the zone-boundary point k = (0.5, 0, 0). The conduction bands are as low at the zone-boundary point k = (0.5, 0, −0.5), to within 0.01 eV. Here k is in the reciprocal axes of the conventional cell.", "Spin–orbit coupling changes the gap by at most a third, and on average narrows the direct gaps by under a third of the least one, so the bands are taken not to be inverted by it."]}, "run_times": {"relaxation_and_ground_state": ["The learned potential PET-MAD, first guess at the structure, which DFT may not use (12 atoms): 14 s on 4 vCPUs (AMD EPYC).", "r²SCAN+rVV10 single point, 2 runs (12 atoms): 16 s (36 k-points) and 29 s (24 k-points, spin-polarised) on 4 vCPUs (Intel Xeon).", "r²SCAN+rVV10 single point (12 atoms, 128 k-points): 10 s on 16 vCPUs (Intel Xeon).", "r²SCAN+rVV10 relaxation, 3 runs (12 atoms): from 11 s (48 k-points, 2 steps) to 32 s (48 k-points, 13 steps) on 16 vCPUs (Intel Xeon), summing to 54 s.", "r²SCAN+rVV10 single point with band energies, 2 runs (12 atoms, 54 k-points): 8 s (bands at 21 k-points) and 13 s (bands at 88 k-points) on 16 vCPUs (Intel Xeon).", "r²SCAN+rVV10+SOC single point with band energies, 2 runs (12 atoms, 36 k-points): 14 s (bands at 12 k-points) and 30 s (with a search for the band edges over many further k-points) on 16 vCPUs (Intel Xeon).", "Together these used 38 vCPU-minutes."]}}